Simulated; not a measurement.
{"formula": "Sr3In2P4", "space_group": "Pnnm", "property": "point defect", "of": {"defect": "Sn on In's site"}, "method": {"name": "DD-RSH-CAM supercell at one k-point, with the atoms held where r²SCAN+rVV10 left them after a search in PBEsol, and corrected for its size", "program": "VASP 6.6.1, with our DFT code for the band gap and the permittivities, and pydefect 0.10.1 for the correction", "known_error": "Seventeen donors' levels were 0.19 eV from measured ones on average, but the six deeper than 0.1 eV were 0.4 off and the worst 1.7."}, "notes": ["Charges from +1 to −1 were calculated, in a supercell of 72 atoms whose images lie 11.0 Å apart. There, at one mean-value k-point, away from Γ, VASP relaxed eleven defect structures with PBEsol, and then, with r²SCAN+rVV10, the best at each charge that the defect held. A relaxation stops, often at its first step in the second functional, once it is predicted to gain under 4 meV more in the first or 8 meV in the second, and that gain is counted. One that runs out of steps may have up to 50 meV left. The size correction (after Kumagai and Oba) uses a static permittivity of 14.8 to 17.5 by axis.", "VASP then ran DD-RSH-CAM on four of the defect's structures and on the perfect cell, with the atoms held. Those are the states that were stable in r²SCAN or might become so, and the hybrid hasn't tested any other charge. The valence-band top is the perfect cell's highest level, moved by r²SCAN's step from its k-point to the true top, and the gap of 1.4 eV is DD-RSH-CAM's by our DFT code. DD-RSH-CAM's share of exact exchange falls from 100% at short range to 12% at long range, which is the inverse of the crystal's electronic permittivity, and is half way between at 0.4 Å.", "Only the nearest neighbours are listed, so longer bonds may be left out.", "A shallow level's depth isn't the hybrid's own, since the model takes its mass and permittivity from the study in r²SCAN."], "caution": "The crystal's structure or ground state is in some doubt; see the notes after the results.", "structure": {"cell": {"a": 6.849, "b": 16.289, "c": 4.297}, "sites": [["Sr", "2a", 0, 0, 0], ["Sr", "4g", 0.2883, 0.1985, 0], ["In", "4g", 0.1341, 0.4146, 0], ["P", "4g", 0.2388, 0.5676, 0], ["P", "4g", 0.2453, 0.8339, 0]], "relaxed_in": "r²SCAN+rVV10", "starting_structure": "a calculated one from the Materials Project"}, "values": {"host_band_gap_eV": 1.43, "stable_charges": [1, 0], "further_charges_may_be_stable": true, "transition_levels": [{"charges": "+1/0", "above_valence_band_eV": 1.42, "below_conduction_band_eV": 0.01, "kind": "shallow donor"}]}, "ground_state": {"method": "r²SCAN+rVV10", "program": "our DFT code", "energy_above_hull_meV_per_atom": 0, "magnetic_order": "none"}, "notes_on_the_results": {"notes": ["As the Fermi level rises through the gap, the defect's charge goes from +1 to 0. (+1/0) is shallow: no deeper state of its electron was found, and a hydrogen-like model with a calculated band mass of 0.2 free-electron masses binds it by roughly 0.011 eV. No negative state was found to be stable in the gap (but no starting structure put a second electron into the first one's distortion).", "Counting from the valence-band top, the study from r²SCAN+rVV10's energies, in HSE06's gap of 1.3 eV, has (+1/0) at 1.20 eV. That puts (+1/0) 0.13 eV below HSE06's conduction-band bottom. That study's energy at a charge of 0 isn't plain r²SCAN's, whose self-interaction tends to spread a carrier. The trapped electron's energy is taken from its orbital, as calculated in the same structure without that carrier. Not all of that study's levels are settled.", "At a charge of +1, it has 4 P at 2.50 to 2.59 Å, where In had 4 P at 2.57 to 2.65 Å.", "The remaining notes are on the crystal's structure and ground state.", "Learned potentials relaxed some other structures of this formula and put them higher, and DFT didn't calculate them, so one may still be lower.", "At its size, the gap in r²SCAN+rVV10 is typically 20 to 40% too narrow, by our tests, and can be under half the real one."]}, "run_times": {"this_property": ["Our DFT code, r²SCAN DFPT permittivity and Born charges with their ground state (18 atoms, 48 k-points, 234-point k-mesh for the density and further k-points of its own for the field's response): 2.6 min on 16 vCPUs (AMD EPYC).", "Our DFT code, RPA@r²SCAN dielectric matrix at one q-point with its ground state (18 atoms, 2 k-points, 2,000 empty bands, 150 eV screening cutoff): 87 s on 16 vCPUs (AMD EPYC).", "Our DFT code, DD-RSH-CAM single point (18 atoms, 30 k-points): 1.7 min on 32 vCPUs (AMD EPYC).", "Our DFT code, DD-RSH-CAM's screened stand-in single point with band energies (18 atoms, 30 k-points, bands at 1 k-point): 2.1 min on 32 vCPUs (AMD EPYC).", "Our DFT code, r²SCAN single point, 2 runs (18 atoms): 14 s (24 k-points) and 25 s (84 k-points) on 4 vCPUs (AMD EPYC).", "Our DFT code, r²SCAN single point with band energies (18 atoms, 24 k-points, bands at 44 k-points): 10 s on 16 vCPUs (AMD EPYC).", "Our DFT code, r²SCAN single point with band energies (18 atoms, 24 k-points, bands at 4 k-points): 10 s on 4 vCPUs (AMD EPYC).", "Our DFT code, HSE06 single point (18 atoms, 30 k-points): 86 s on 32 vCPUs (AMD EPYC).", "Our DFT code, r²SCAN single point with band energies (18 atoms, 64 k-points, bands at 4 k-points): 21 s on 4 vCPUs (AMD EPYC).", "Our DFT code, r²SCAN DFPT Γ-point phonons, permittivity and Born charges with their ground state (18 atoms, 48 k-points, 234-point k-mesh for the density and further k-points of its own for the field's response): 3.0 min on 16 vCPUs (AMD EPYC).", "pydefect, finite-size charge corrections, 18 runs: 2 to 4 s each on 4 vCPUs (AMD EPYC), summing to 46 s.", "Its runs, timed or not, include those on the perfect crystal, and the semilocal search for the defect's structures."]}}